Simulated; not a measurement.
{"material": "Ba₀.₅Pb₀.₅Zr₀.₂₅Ti₀.₇₅O₃/LaScO₃ on LaScO₃(001)", "family": "junctions of perovskite oxides", "design": {"substrate": "LaScO3", "face": "001", "first": "Ba0.5Pb0.5Zr0.25Ti0.75O3", "second": "LaScO3"}, "junction": "Ba₀.₅Pb₀.₅Zr₀.₂₅Ti₀.₇₅O₃/LaScO₃ on LaScO₃(001)", "structure": "perovskite", "substrate": "LaScO₃", "face": "(001)", "method": {"program": "dft", "version": "0.2.0 for most permittivities and relaxations of superlattices", "settings": "PAW at 520 eV. Each layer is relaxed in r²SCAN as a strained bulk crystal. Its band edges are those of a dielectric-dependent hybrid, which is PBE0 with its share of exact exchange set once to the inverse of the layer's electronic permittivity in r²SCAN. r²SCAN adds the shifts from a finer k-mesh and from spin–orbit coupling. The potentials at the atoms of an r²SCAN superlattice line up the two layers, whose middles are held while the interfaces relax, and the barriers are the mean of its two interfaces'."}, "check_against_measurements": {"summary": "The barrier for holes was compared with five measured junctions (Schafranek et al., 2011; Treske et al., 2015; Baniecki et al., 2017; Kim et al., 2019; Hoffmann et al., 2026), which are too few for a verdict. Two of the five are photoemission values that their authors think 0.3 and 0.4 eV too small, and two more junctions were left out since laboratories disagree. Its mean error was 0.58 eV in a value, more than the measured values' mean size of 0.34 eV, and 0.43 eV in a change between two junctions, which beats predicting no change (0.73 eV) only through one of the five. Two barriers calculated as 1.1 eV were measured as 0.16 and 0.30 eV, and one calculated as −0.54 eV as 0.15 eV. HSE06, which hadn't been chosen beforehand, did better on the same five, with 0.37 eV in a value and 0.16 eV in a change. The barrier for electrons did worse than predicting no change, with a mean error of 1.2 eV on six junctions, whose values were derived from valence offsets and gaps, or from tunnelling fits that their authors call underestimates (Kim et al., 2017 and 2019; Cho et al., 2021). Alloys and the gaps are unchecked.", "properties": {"barrier for holes": {"bar": "missed, with too few cases, an error in a change of 0.43 eV, against a bar of 0.35 and 0.73 for predicting no change, and an error in a value of 0.58 eV, against a bar of 0.17", "least_change_taken_as_resolved": "0.75 eV"}}, "failed": {"barrier for electrons": "an error in a change of 0.83 eV, against a bar of 0.13 and 0.27 for predicting no change"}}, "warnings": "An alloy is one small ordered cell, the interfaces are undoped, and the atoms don't vibrate. Whether a layer could be grown, or would relax its strain, separate or take another structure, is untested. Each bulk layer keeps a centre of inversion, so a ferroelectric is calculated unpolarised. The superlattice's free planes can polarise. In five junctions with a titanate, barring their moves in the plane changed the r²SCAN line-up by up to 0.05 eV. Relaxed in the DFT code's r²SCAN, eleven alloys' lattice constants lay from 0.1% below to 0.8% above the interpolated ones, so an alloy's strains can be out by that much. Two B cations in equal amounts are in rock-salt order, whose gap may be far from a random alloy's. The layers share an AO plane at one interface and a BO₂ plane at the other, and the barriers are the mean of the two. Those planes leave no charge even where the cations' valences differ, so any electron gas is left out.", "definitions": "The barrier for electrons is the second layer's conduction edge less the first's, and that for holes is the first's valence edge less the second's. Of the four methods, the last is the result, and the only one that the check against measurements speaks of. The substrate only sets the lattice in the plane. Strain is positive under tension, against a lattice that in an alloy is interpolated linearly between calculated ones.", "barriers_from_the_first_layer_into_the_second_eV": {"r²SCAN": {"electrons": 2.263, "holes": 0.24}, "HSE06": {"electrons": 2.504, "holes": 0.481}, "dielectric-dependent hybrid": {"electrons": 2.656, "holes": 0.708}, "that hybrid with spin–orbit coupling": {"electrons": 2.684, "holes": 0.703}}, "calculated_alignment": "straddling (type I)", "layers": [{"material": "Ba₀.₅Pb₀.₅Zr₀.₂₅Ti₀.₇₅O₃", "is_an_ordered_model_of_an_alloy": true, "strains_along_the_cell_vectors_in_the_plane_percent": [0.95, 0.95], "principal_strains_in_the_plane_percent": [0.95, 0.95], "strain_along_the_growth_percent": -0.3, "mean_bonds_A": {"Zr–O": 2.091, "Ti–O": 1.994}, "mean_B_O_B_angles_degrees": {"in the plane": 179.0, "across the plane": 178.3}, "electronic_permittivity_r2scan": 6.23, "share_of_exact_exchange": 0.161, "orbitals_of_the_edges_r2scan": {"valence": {"O 2p": 0.78, "Pb 6s": 0.212}, "conduction": {"Ti 3d": 0.997}}, "gap_eV": {"r²SCAN": 1.934, "HSE06": 2.79, "dielectric-dependent hybrid": 2.807, "that hybrid with spin–orbit coupling": 2.781}, "structure_before_relaxing_A": {"symbols": ["O", "O", "O", "O", "O", "O", "O", "O", "O", "O", "O", "O", "Zr", "Ti", "Ti", "Ti", "Ba", "Pb", "Ba", "Pb"], "cell": [[5.733, 0.0, 0.0], [0.0, 5.733, 0.0], [0.0, 0.0, 7.985527]], "positions": [[1.289925, 1.576575, -0.199646], [4.156425, 1.289925, 0.199646], [1.576575, 4.443075, -0.199646], [4.443075, 4.156425, 0.199646], [0.286639, 0.0, 1.996382], [2.579861, 2.8665, 1.996382], [1.289925, 1.576575, 4.19241], [4.156425, 1.289925, 3.793117], [1.576575, 4.443075, 4.19241], [4.443075, 4.156425, 3.793117], [-0.286639, 0.0, 5.989145], [3.153139, 2.8665, 5.989145], [0.0, 0.0, 0.0], [2.8665, 2.8665, 0.0], [0.0, 0.0, 3.992763], [2.8665, 2.8665, 3.992763], [2.8665, 0.0, 1.996382], [0.0, 2.8665, 1.996382], [2.8665, 0.0, 5.989145], [0.0, 2.8665, 5.989145]]}, "structure_after_relaxing_A": {"symbols": ["O", "O", "O", "O", "O", "O", "O", "O", "O", "O", "O", "O", "Zr", "Ti", "Ti", "Ti", "Ba", "Pb", "Ba", "Pb"], "cell": [[5.733, 0.0, 0.0], [0.0, 5.733, 0.0], [0.010989, -1.3e-05, 8.006536]], "positions": [[1.497953, 1.475641, 8.01578], [4.245585, 1.475205, -0.009348], [1.498404, 4.257782, 8.015884], [4.246037, 4.257346, -0.009244], [0.006572, 8.3e-05, 2.084509], [2.814297, 2.86645, 2.037525], [1.426264, 1.449112, 3.996344], [4.31783, 1.449212, 4.010288], [1.426159, 4.283775, 3.996247], [4.317725, 4.283875, 4.010192], [5.737417, -9.6e-05, 5.922027], [2.929693, 2.866537, 5.969011], [0.0, 0.0, 0.0], [2.8665, 2.8665, 0.0], [0.005495, -7e-06, 4.003268], [2.871995, 2.866493, 4.003268], [2.889617, -7e-06, 2.030698], [0.154094, 2.866515, 2.09951], [2.854372, -7e-06, 5.975838], [-0.143105, 2.866472, 5.907025]]}}, {"material": "LaScO₃", "is_an_ordered_model_of_an_alloy": false, "strains_along_the_cell_vectors_in_the_plane_percent": [0.0, 0.0], "principal_strains_in_the_plane_percent": [0.0, 0.0], "strain_along_the_growth_percent": -0.12, "mean_bonds_A": {"Sc–O": 2.104}, "mean_B_O_B_angles_degrees": {"in the plane": 149.3, "across the plane": 147.5}, "electronic_permittivity_r2scan": 4.64, "share_of_exact_exchange": 0.216, "orbitals_of_the_edges_r2scan": {"valence": {"O 2p": 0.96, "La 5p": 0.011, "La 5d": 0.019, "La 4f": 0.006}, "conduction": {"O 2p": 0.022, "Sc 3d": 0.63, "La 5d": 0.099, "La 4f": 0.249}}, "gap_eV": {"r²SCAN": 4.437, "HSE06": 5.776, "dielectric-dependent hybrid": 6.172, "that hybrid with spin–orbit coupling": 6.168}, "structure_before_relaxing_A": {"symbols": ["O", "O", "O", "O", "O", "O", "O", "O", "O", "O", "O", "O", "Sc", "Sc", "Sc", "Sc", "La", "La", "La", "La"], "cell": [[5.733, 0.0, 0.0], [0.0, 5.733, 0.0], [0.0, 0.0, 8.107]], "positions": [[1.289925, 1.576575, -0.202692], [4.156425, 1.289925, 0.202692], [1.576575, 4.443075, -0.202692], [4.443075, 4.156425, 0.202692], [0.286626, 0.0, 2.02675], [2.579874, 2.8665, 2.02675], [1.289925, 1.576575, 4.256192], [4.156425, 1.289925, 3.850808], [1.576575, 4.443075, 4.256192], [4.443075, 4.156425, 3.850808], [-0.286626, 0.0, 6.08025], [3.153126, 2.8665, 6.08025], [0.0, 0.0, 0.0], [2.8665, 2.8665, 0.0], [0.0, 0.0, 4.0535], [2.8665, 2.8665, 4.0535], [2.8665, 0.0, 2.02675], [0.0, 2.8665, 2.02675], [2.8665, 0.0, 6.08025], [0.0, 2.8665, 6.08025]]}, "structure_after_relaxing_A": {"symbols": ["O", "O", "O", "O", "O", "O", "O", "O", "O", "O", "O", "O", "Sc", "Sc", "Sc", "Sc", "La", "La", "La", "La"], "cell": [[5.733, 0.0, 0.0], [0.0, 5.733, 0.0], [0.0, 0.0, 8.097501]], "positions": [[1.182107, 1.69116, 7.6738], [4.048607, 1.17534, 0.423701], [1.684393, 4.55766, 7.6738], [4.550893, 4.04184, 0.423701], [0.56364, 0.175148, 2.024375], [2.30286, 3.041648, 2.024375], [1.182107, 1.69116, 4.472452], [4.048607, 1.17534, 3.625049], [1.684393, 4.55766, 4.472452], [4.550893, 4.04184, 3.625049], [5.16936, -0.175148, 6.073126], [3.43014, 2.691352, 6.073126], [0.0, 0.0, -0.0], [2.8665, 2.8665, -0.0], [0.0, 0.0, 4.048751], [2.8665, 2.8665, 4.048751], [2.921745, -0.229547, 2.024375], [-0.055245, 2.636953, 2.024375], [2.811255, 0.229547, 6.073126], [0.055245, 3.096047, 6.073126]]}}], "superlattice": {"thicknesses_A": {"Ba₀.₅Pb₀.₅Zr₀.₂₅Ti₀.₇₅O₃": 22.0, "LaScO₃": 26.3}, "atoms_held": [1, 3, 6, 8, 11, 14, 17, 20, 23, 26, 29, 31, 34, 36, 39, 42, 45, 48, 51, 53, 56, 59, 63, 66, 70, 73, 76, 79, 82, 85, 89, 92, 95, 98, 102, 105, 108, 111, 115, 118], "structure_before_relaxing_A": {"symbols": ["O", "O", "O", "O", "O", "O", "O", "O", "O", "O", "O", "O", "O", "O", "O", "O", "O", "O", "O", "O", "O", "O", "O", "O", "O", "O", "O", "O", "O", "O", "O", "O", "O", "Zr", "Zr", "Zr", "Ti", "Ti", "Ti", "Ti", "Ti", "Ti", "Ti", "Ti", "Ba", "Ba", "Ba", "Pb", "Pb", "Pb", "Ba", "Ba", "Pb", "Pb", "Pb", "O", "O", "O", "O", "O", "O", "O", "O", "O", "O", "O", "O", "O", "O", "O", "O", "O", "O", "O", "O", "O", "O", "O", "O", "O", "O", "O", "O", "O", "O", "O", "O", "O", "O", "O", "O", "O", "O", "O", "Sc", "Sc", "Sc", "Sc", "Sc", "Sc", "Sc", "Sc", "Sc", "Sc", "Sc", "Sc", "Sc", "La", "La", "La", "La", "La", "La", "La", "La", "La", "La", "La", "La", "La"], "cell": [[5.733, 0.0, 0.0], [0.0, 5.733, 0.0], [0.03022, -3.6e-05, 48.334852]], "positions": [[1.486964, 1.475654, 0.009244], [1.497953, 1.475641, 8.01578], [1.508942, 1.475628, 16.022316], [4.256574, 1.475192, 7.997188], [4.267563, 1.475179, 16.003724], [1.487415, 4.257795, 0.009348], [1.498404, 4.257782, 8.015884], [1.509393, 4.257769, 16.02242], [4.257026, 4.257333, 7.997292], [4.268015, 4.25732, 16.003828], [0.006572, 8.3e-05, 2.084509], [0.017561, 7e-05, 10.091045], [0.02855, 5.7e-05, 18.097581], [2.814297, 2.86645, 2.037525], [2.825286, 2.866437, 10.044061], [2.836275, 2.866424, 18.050597], [1.426264, 1.449112, 3.996344], [1.437253, 1.449099, 12.00288], [1.448242, 1.449086, 20.009416], [4.31783, 1.449212, 4.010288], [4.328819, 1.449199, 12.016824], [4.339808, 1.449186, 20.02336], [1.426159, 4.283775, 3.996247], [1.437148, 4.283762, 12.002783], [1.448137, 4.283749, 20.009319], [4.317725, 4.283875, 4.010192], [4.328714, 4.283862, 12.016728], [4.339703, 4.283849, 20.023264], [0.004417, 5.732904, 5.922027], [0.015406, 5.732891, 13.928563], [2.929693, 2.866537, 5.969011], [2.940682, 2.866524, 13.975547], [2.951671, 2.866511, 21.982083], [-0.0, 0.0, 0.0], [0.010989, 5.732987, 8.006536], [0.021978, 5.732974, 16.013072], [2.877489, 2.866487, 8.006536], [2.888478, 2.866474, 16.013072], [0.005495, 5.732993, 4.003268], [0.016484, 5.73298, 12.009804], [0.027473, 5.732967, 20.01634], [2.871995, 2.866493, 4.003268], [2.882984, 2.86648, 12.009804], [2.893973, 2.866467, 20.01634], [2.889617, 5.732993, 2.030698], [2.900606, 5.73298, 10.037234], [2.911595, 5.732967, 18.04377], [0.154094, 2.866515, 2.09951], [0.165083, 2.866502, 10.106046], [0.176072, 2.866489, 18.112582], [2.854372, 5.732993, 5.975838], [2.865361, 5.73298, 13.982374], [5.589895, 2.866472, 5.907025], [5.600884, 2.866459, 13.913561], [5.611873, 2.866446, 21.920097], [1.212327, 1.691124, 23.618648], [1.212327, 1.691124, 31.716149], [1.212327, 1.691124, 39.81365], [4.078827, 1.175304, 24.46605], [4.078827, 1.175304, 32.563551], [4.078827, 1.175304, 40.661052], [4.048607, 1.17534, 0.423701], [1.714613, 4.557624, 23.618648], [1.714613, 4.557624, 31.716149], [1.714613, 4.557624, 39.81365], [4.581113, 4.041804, 24.46605], [4.581113, 4.041804, 32.563551], [4.581113, 4.041804, 40.661052], [4.550893, 4.04184, 0.423701], [0.59386, 0.175112, 26.066724], [0.59386, 0.175112, 34.164225], [0.59386, 0.175112, 42.261726], [2.33308, 3.041612, 26.066724], [2.33308, 3.041612, 34.164225], [2.33308, 3.041612, 42.261726], [1.212327, 1.691124, 28.514801], [1.212327, 1.691124, 36.612302], [1.212327, 1.691124, 44.709803], [4.078827, 1.175304, 27.667398], [4.078827, 1.175304, 35.764899], [4.078827, 1.175304, 43.8624], [1.714613, 4.557624, 28.514801], [1.714613, 4.557624, 36.612302], [1.714613, 4.557624, 44.709803], [4.581113, 4.041804, 27.667398], [4.581113, 4.041804, 35.764899], [4.581113, 4.041804, 43.8624], [5.19958, 5.557816, 22.017974], [5.19958, 5.557816, 30.115475], [5.19958, 5.557816, 38.212976], [5.19958, 5.557816, 46.310477], [3.46036, 2.691316, 30.115475], [3.46036, 2.691316, 38.212976], [3.46036, 2.691316, 46.310477], [0.03022, 5.732964, 24.042349], [0.03022, 5.732964, 32.13985], [0.03022, 5.732964, 40.237351], [2.89672, 2.866464, 24.042349], [2.89672, 2.866464, 32.13985], [2.89672, 2.866464, 40.237351], [2.8665, 2.8665, -0.0], [0.03022, 5.732964, 28.0911], [0.03022, 5.732964, 36.188601], [0.03022, 5.732964, 44.286102], [2.89672, 2.866464, 28.0911], [2.89672, 2.866464, 36.188601], [2.89672, 2.866464, 44.286102], [2.951965, 5.503417, 26.066724], [2.951965, 5.503417, 34.164225], [2.951965, 5.503417, 42.261726], [5.707975, 2.636917, 26.066724], [5.707975, 2.636917, 34.164225], [5.707975, 2.636917, 42.261726], [2.841475, 0.229511, 22.017974], [2.841475, 0.229511, 30.115475], [2.841475, 0.229511, 38.212976], [2.841475, 0.229511, 46.310477], [0.085465, 3.096011, 30.115475], [0.085465, 3.096011, 38.212976], [0.085465, 3.096011, 46.310477]]}, "structure_after_relaxing_A": {"symbols": ["O", "O", "O", "O", "O", "O", "O", "O", "O", "O", "O", "O", "O", "O", "O", "O", "O", "O", "O", "O", "O", "O", "O", "O", "O", "O", "O", "O", "O", "O", "O", "O", "O", "Zr", "Zr", "Zr", "Ti", "Ti", "Ti", "Ti", "Ti", "Ti", "Ti", "Ti", "Ba", "Ba", "Ba", "Pb", "Pb", "Pb", "Ba", "Ba", "Pb", "Pb", "Pb", "O", "O", "O", "O", "O", "O", "O", "O", "O", "O", "O", "O", "O", "O", "O", "O", "O", "O", "O", "O", "O", "O", "O", "O", "O", "O", "O", "O", "O", "O", "O", "O", "O", "O", "O", "O", "O", "O", "O", "Sc", "Sc", "Sc", "Sc", "Sc", "Sc", "Sc", "Sc", "Sc", "Sc", "Sc", "Sc", "Sc", "La", "La", "La", "La", "La", "La", "La", "La", "La", "La", "La", "La", "La"], "cell": [[5.733, 0.0, 0.0], [0.0, 5.733, 0.0], [0.03022, -3.6e-05, 48.334852]], "positions": [[1.239806, 1.618062, -0.484976], [1.497953, 1.475641, 8.01578], [1.530835, 1.458488, 15.994802], [4.256574, 1.475192, 7.997188], [4.282909, 1.457919, 16.038246], [1.639255, 4.530102, -0.441884], [1.498404, 4.257782, 8.015884], [1.546939, 4.273784, 15.97187], [4.257026, 4.257333, 7.997292], [4.332213, 4.214545, 16.069458], [0.117318, -0.062015, 2.064623], [0.017561, 7e-05, 10.091045], [0.104917, -0.15224, 18.125452], [2.926367, 2.857055, 2.115475], [2.825286, 2.866437, 10.044061], [2.890389, 2.865206, 18.03461], [1.475261, 1.39835, 4.060851], [1.437253, 1.449099, 12.00288], [1.4568, 1.344039, 20.21726], [4.362309, 1.366045, 4.009198], [4.328819, 1.449199, 12.016824], [4.323907, 1.340135, 19.918886], [1.488597, 4.251183, 4.062031], [1.437148, 4.283762, 12.002783], [1.592862, 4.309214, 20.276026], [4.399528, 4.278062, 3.970506], [4.328714, 4.283862, 12.016728], [4.316553, 4.225476, 19.921487], [-0.001206, 5.651783, 5.932488], [0.015406, 5.732891, 13.928563], [3.009429, 2.868005, 5.989426], [2.940682, 2.866524, 13.975547], [3.184847, 2.698447, 21.925443], [-0.044432, 0.054382, -0.022723], [0.010989, 5.732987, 8.006536], [-0.003787, 5.773828, 16.030393], [2.877489, 2.866487, 8.006536], [2.784881, 2.881567, 16.03326], [-0.085438, 5.792368, 4.013211], [0.016484, 5.73298, 12.009804], [-0.020852, 5.904504, 20.07461], [2.635803, 2.857191, 4.01945], [2.882984, 2.86648, 12.009804], [2.893415, 3.019689, 20.064271], [2.8225, 5.718428, 2.075242], [2.900606, 5.73298, 10.037234], [2.83666, 5.786764, 18.058039], [-0.335415, 3.003166, 2.150833], [0.165083, 2.866502, 10.106046], [-0.2743, 3.059566, 18.018943], [2.831272, 5.73363, 6.000022], [2.865361, 5.73298, 13.982374], [5.452647, 2.962073, 5.960032], [5.600884, 2.866459, 13.913561], [5.789473, 3.016362, 22.051367], [1.217507, 1.688569, 23.727681], [1.212327, 1.691124, 31.716149], [1.213073, 1.690841, 39.800422], [4.064455, 1.140355, 24.32894], [4.078827, 1.175304, 32.563551], [4.078611, 1.180554, 40.645788], [4.003803, 1.146711, 0.040661], [1.834765, 4.644359, 23.674852], [1.714613, 4.557624, 31.716149], [1.710562, 4.558522, 39.801965], [4.605834, 4.026718, 24.412489], [4.581113, 4.041804, 32.563551], [4.576513, 4.047656, 40.645289], [4.58793, 4.013959, 0.121541], [0.575653, 0.150584, 26.051408], [0.59386, 0.175112, 34.164225], [0.590554, 0.182854, 42.228269], [2.357227, 3.04312, 26.046866], [2.33308, 3.041612, 34.164225], [2.324594, 3.04584, 42.227352], [1.219128, 1.686845, 28.495097], [1.212327, 1.691124, 36.612302], [1.193047, 1.700627, 44.657408], [4.08732, 1.177137, 27.628717], [4.078827, 1.175304, 35.764899], [4.062379, 1.170386, 43.852147], [1.717707, 4.551773, 28.506933], [1.714613, 4.557624, 36.612302], [1.709995, 4.570878, 44.640521], [4.59095, 4.035084, 27.646309], [4.581113, 4.041804, 35.764899], [4.578847, 4.041995, 43.836315], [5.384795, 5.640303, 21.944773], [5.1991, 5.556715, 30.106567], [5.19958, 5.557816, 38.212976], [5.252947, 5.569992, 46.249536], [3.464639, 2.686061, 30.106259], [3.46036, 2.691316, 38.212976], [3.400849, 2.748385, 46.241669], [0.079598, 5.708307, 24.027941], [0.03022, 5.732964, 32.13985], [0.026798, 5.736577, 40.219225], [2.878548, 2.862304, 24.02863], [2.89672, 2.866464, 32.13985], [2.895104, 2.86901, 40.221429], [2.874221, 2.897751, -0.055444], [0.029384, 5.726331, 28.0775], [0.03022, 5.732964, 36.188601], [0.038111, 5.73366, 44.227413], [2.910174, 2.867034, 28.077482], [2.89672, 2.866464, 36.188601], [2.874023, 2.87647, 44.243627], [2.958052, 5.505868, 26.016228], [2.951965, 5.503417, 34.164225], [2.946557, 5.505884, 42.236826], [5.726946, 2.625392, 26.032695], [5.707975, 2.636917, 34.164225], [5.704968, 2.642245, 42.238421], [2.904028, 0.201007, 22.014284], [2.839203, 0.226366, 30.106266], [2.841475, 0.229511, 38.212976], [2.853088, 0.241451, 46.249172], [0.092549, 3.092371, 30.102324], [0.085465, 3.096011, 38.212976], [0.040962, 3.089258, 46.269781]]}}, "run_times": ["r²SCAN relaxation of a strained layer in the DFT code, 4 runs (20 atoms): 45 to 197 s each on 16 vCPUs (Intel Xeon).", "r²SCAN bands and permittivity of a strained layer in the DFT code, 2 runs (20 atoms): 61 to 268 s each on 16 vCPUs (AMD EPYC, Intel Xeon).", "r²SCAN, HSE06, dielectric-dependent hybrid and spin–orbit levels of a strained layer in the DFT code, 2 runs (20 atoms): 133 to 406 s each on 16 vCPUs (AMD EPYC, Intel Xeon).", "r²SCAN relaxation of the superlattice (120 atoms): 327 s on 16 vCPUs (AMD EPYC)."]}